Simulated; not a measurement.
{"title": "Hydrogen abstraction by a radical, on α-cristobalite SiO₂(101) with 4.9 single silanols per nm²: first GaEt₃ binds at O–H and loses Et as C₂H₆; and in this step the radical H takes a hydrogen from the grafted group's Et", "sort": "hydrogen abstraction by a radical", "process": "Steps of this sort occur in a plasma's half-cycle of atomic layer deposition. These molecules and this surface are one of many combinations that were calculated for comparison, and need not be a working process.", "equation": "O–GaEt₂* + H → O–GaEt(CH₂CH₂)* + H₂", "notation": "A star marks what is bound to the surface. The atoms before a grafted atom count the surface's hydrogens that its ligands have taken, and it may be bonded to more. Et is ethyl.", "surface": "α-cristobalite SiO₂(101) with 4.9 single silanols per nm², carrying the product of O–H* + GaEt₃ → O–GaEt₂* + C₂H₆. Its Ga atom is bonded to one O and one OH of the face's own", "molecules": ["GaEt₃, triethylgallium (TEGa)", "H, hydrogen atom"], "series": [{"series": "on several surfaces: first GaEt₃ binds at X–H and loses Et as C₂H₆; and in this step the radical H takes a hydrogen from the grafted group's Et", "what_changes": "the surface", "here": "α-cristobalite SiO₂(101) with 4.9 single silanols per nm²"}, {"series": "on α-cristobalite SiO₂(101) with 4.9 single silanols per nm²: first MEt₃ binds at O–H and loses Et as C₂H₆; and in this step the radical H takes a hydrogen from the grafted group's Et", "what_changes": "the central atom M", "here": "Ga"}, {"series": "on α-cristobalite SiO₂(101) with 4.9 single silanols per nm²: first GaL₃ binds at O–H and loses L as HL; and in this step the radical H takes a hydrogen from the grafted group's L", "what_changes": "the ligand L", "here": "Et"}, {"series": "on α-cristobalite SiO₂(101) with 4.9 single silanols per nm²: first GaEt₃ binds at O–H and loses Et as C₂H₆; and in this step the radical R takes a hydrogen from the grafted group's Et", "what_changes": "the radical R", "here": "H"}], "method": {"slab": "The slab was cut from the bulk crystal, with two sheets of tetrahedra. Its lowest layers are held at the bulk's places, and their cut bonds are capped with H. Its top was annealed with the learned potential PET-MAD-S 1.6, and r²SCAN+rVV10 then chose among several forms. The cell has r²SCAN+rVV10's own lattice constants. For this record DFT relaxed all but the 40 held atoms of the slab's 126 (GaSi₃₂C₄H₂₅O₆₄), in a periodic cell of 12.86 by 12.86 Å at 99° (1.63 nm²) that is 25 Å high. Any DFT that went into making the slab beforehand, as for its lattice constants, was done in our DFT code, another plane-wave PAW code.", "dft": "Plane-wave PAW DFT in VASP 6.6.1, with a cutoff of 500 eV, the Γ point alone, Gaussian smearing of 0.01 eV and a dipole correction. Each gas is one molecule in a box, at the same cutoff. The PAW datasets are VASP's C_GW_new, Ga_d, H_GW, O_GW_new and Si, whose projectors are applied in real space on slabs. Structures were converged on r²SCAN+rVV10's own forces, to 0.03 eV/Å unless a doubt says otherwise, by our optimiser, in which a learned potential only chooses the next point. Each energy is then a single point from a fresh start, with its total moment held at a whole number. Where a closed shell on a slab had orbitals that polarise easily, or a narrow gap, a start with opposed moments was tried too, and a triplet if that won, if the gap was narrow or, in r²SCAN+rVV10, if one atom had filled and empty levels close together. A molecule with a small gap was tried at other total moments. Other methods began from r²SCAN+rVV10's moments, and on a slab kept an open shell's total. The lowest state is given, and that search can miss a lower one. The values in HSE06-D3(BJ), rev-vdW-DF2 and RPBE are such single points on r²SCAN+rVV10's structures, and not those methods' own minima or saddles. RPBE has no dispersion term, so can put a state that dispersion binds, as it does a large adsorbed molecule, far too high. Short launches in RPBE start each run, seed its spins, and print the charges of r²SCAN+rVV10's orbitals, which they then hold still. Their energies and forces, of which VASP can warn, aren't used.", "search": "The radical was set down by rule at the 2 most open sites, and the path was sought in DFT from there, with no wider search. Each saddle has a negative curvature in DFT, and was followed down on both sides. Another path, or another reaction altogether, may exist.", "zero_point_terms": "They are harmonic, from the vibrations of 8 atoms at and around the reacting bonds, with all the others held. Each is for r²SCAN+rVV10's own states, and needn't suit a method whose value is between others. DFT's are from central differences of 0.03 Å, which soften the turning of an X–H, so that a free H₂'s or HF's reads up to about 200i cm⁻¹. "}, "known_errors": ["This sort of step hasn't been checked against measurements. Where 17 of our saddles' energies from the gas were set against experiments, mostly for small molecules on silicon and metals, r²SCAN+rVV10 was off by 0.38 eV on average (70% of their mean size), and too low in 16. On the same structures the error was 0.30 eV (55%) in rev-vdW-DF2, 0.28 eV (51%) in RPBE. These checks, and any counts of repeated searches, are from calculations in our DFT code, another code. On our DFT code's structures for 81 cases, VASP's barriers and energies differed from that code's by a mean 0.016 eV in r²SCAN+rVV10 (1.4% of their mean size), by 0.009 eV or less in HSE06-D3(BJ) and RPBE (under 1%), and by 0.031 eV in rev-vdW-DF2 (3%). In the 38 quickest of 64 cases that were repeated whole, r²SCAN+rVV10's values differed by a median 0.013 eV (1%). But three of those searches ended with another path or site, and had values up to fourfold, or 1.5 eV, apart.", "In our DFT code, a finer k-mesh moved barriers and reaction energies by under 0.01 eV on average (under 1%), and by 0.17 eV at most.", "Energies are electronic ones, extrapolated to no smearing, with no zero-point, thermal or entropy terms and no spin–orbit coupling. They hold for this slab and coverage, and the slab's size wasn't varied for this case."], "reacting_bonds": {"site_and_mechanism": "from a CH₃ bonded to one C", "bonds_to_form": ["H127–H122"], "bonds_to_break": ["C120–H122"]}, "outcome": "One saddle was found on the path.", "values": [{"quantity": "barrier", "definition": "The energy of the saddle less that of the path's start. That minimum lies above the reactants apart in HSE06-D3(BJ), so there the rise from the gas is larger.", "eV": {"r²SCAN+rVV10": 0.1, "HSE06-D3(BJ)": 0.19, "rev-vdW-DF2": 0.03, "RPBE": 0.07}, "agreement": "The slab's 3 methods with dispersion span 0.16 eV.", "zero_point_term_to_add_eV": {"r²SCAN+rVV10": -0.07}}, {"quantity": "saddle's energy from the gas", "definition": "The energy of the saddle less that of the reactants apart. It's negative where the saddle lies below the gas's level.", "eV": {"r²SCAN+rVV10": 0.07, "HSE06-D3(BJ)": 0.22, "rev-vdW-DF2": 0.01, "RPBE": 0.16}, "agreement": "The slab's 3 methods with dispersion agree on the sign, and span 0.21 eV. RPBE, without dispersion, has the same sign as r²SCAN+rVV10.", "zero_point_term_to_add_eV": {"r²SCAN+rVV10": -0.08}}, {"quantity": "reverse barrier", "definition": "The energy of the saddle less that of the path's end.", "eV": {"r²SCAN+rVV10": 0.49, "HSE06-D3(BJ)": 0.45, "rev-vdW-DF2": 0.46, "RPBE": 0.52}, "agreement": "The slab's 3 methods with dispersion span 0.04 eV, or 8% of r²SCAN+rVV10's value.", "zero_point_term_to_add_eV": {"r²SCAN+rVV10": 0.01}}, {"quantity": "largest rise", "definition": "Each method's own largest rise from one state to a later one, between the reactants and the products, among the states that it calculated. In r²SCAN+rVV10 it's from the path's start to the saddle.", "eV": {"r²SCAN+rVV10": 0.1, "HSE06-D3(BJ)": 0.22, "rev-vdW-DF2": 0.03, "RPBE": 0.16}, "agreement": "The slab's 3 methods with dispersion span 0.19 eV.", "zero_point_term_to_add_eV": {"r²SCAN+rVV10": -0.07}}, {"quantity": "adsorption energy", "definition": "The energy of the path's start less that of the reactants apart. It's negative where the gas binds, before it reacts. That state is only where the aimed path led, and no other place was searched.", "eV": {"r²SCAN+rVV10": -0.03, "HSE06-D3(BJ)": 0.03, "rev-vdW-DF2": -0.02, "RPBE": 0.09}, "agreement": "The slab's 3 methods with dispersion lie on both sides of zero, and span 0.06 eV.", "zero_point_term_to_add_eV": {"r²SCAN+rVV10": 0.0}}, {"quantity": "reaction energy", "definition": "The energy of the products apart less that of the reactants apart. It's negative where the step releases energy. The surface after was relaxed from this path's end, and may not be in its lowest form.", "eV": {"r²SCAN+rVV10": -0.4, "HSE06-D3(BJ)": -0.19, "rev-vdW-DF2": -0.43, "RPBE": -0.36}, "agreement": "The slab's 3 methods with dispersion agree on the sign, and span 0.24 eV, or 60% of r²SCAN+rVV10's value. RPBE, without dispersion, has the same sign as r²SCAN+rVV10.", "zero_point_term_to_add_eV": {"r²SCAN+rVV10": -0.12}}, {"quantity": "reaction energy before anything leaves", "definition": "The energy of the path's end less that of the reactants apart.", "eV": {"r²SCAN+rVV10": -0.42, "HSE06-D3(BJ)": -0.22, "rev-vdW-DF2": -0.45, "RPBE": -0.36}, "agreement": "The slab's 3 methods with dispersion agree on the sign, and span 0.23 eV, or 55% of r²SCAN+rVV10's value. RPBE, without dispersion, has the same sign as r²SCAN+rVV10.", "zero_point_term_to_add_eV": {"r²SCAN+rVV10": -0.09}}, {"quantity": "desorption energy of what leaves", "definition": "The energy of the products apart less that of the path's end. It includes the surface's relaxation afterwards, and no barrier to it was searched for.", "eV": {"r²SCAN+rVV10": 0.03, "HSE06-D3(BJ)": 0.04, "rev-vdW-DF2": 0.03, "RPBE": 0.0}, "agreement": "The slab's 3 methods with dispersion agree on the sign, and span 0.01 eV.", "zero_point_term_to_add_eV": {"r²SCAN+rVV10": -0.03}}], "rate_constants": {"about": "log₁₀ of rates in s⁻¹ over one saddle at one site, by harmonic transition-state theory. Each takes its method's energies, and r²SCAN+rVV10's quantum vibrations of the atoms that the zero-point terms cover, with those under 50 cm⁻¹ raised to that. The spread is that of the methods with dispersion. It isn't the whole error, since tunnelling, other paths, anharmonic motion and the other atoms' entropy are left out. None is given where a barrier is too low for the theory, or from a molecule that the method binds by under 3kT. They haven't been checked against measurements, and aren't rates of growth or etching.", "tables": [{"of": "From the gas over the saddle. It's for a free site and an ideal gas at 1 Torr, and holds while adsorbed molecules mostly desorb again. None is given where they would mostly fill the site.", "rates": [{"celsius": 100, "log10_per_second": {"r²SCAN+rVV10": null, "HSE06-D3(BJ)": 3.8, "rev-vdW-DF2": null, "RPBE": 4.7}}, {"celsius": 200, "log10_per_second": {"r²SCAN+rVV10": null, "HSE06-D3(BJ)": 4.2, "rev-vdW-DF2": null, "RPBE": 4.9}}, {"celsius": 300, "log10_per_second": {"r²SCAN+rVV10": null, "HSE06-D3(BJ)": 4.5, "rev-vdW-DF2": null, "RPBE": 5.1}}, {"celsius": 400, "log10_per_second": {"r²SCAN+rVV10": null, "HSE06-D3(BJ)": 4.7, "rev-vdW-DF2": null, "RPBE": 5.2}}]}]}, "notes": ["A separate search over sites and conformers found no product of this equation alone that lies more than 0.05 eV below this path's.", "HSE06-D3(BJ)'s exact exchange is on VASP's coarser grid (PRECFOCK = Fast). "], "states": {"about": "All of these are r²SCAN+rVV10's, unless a key names another method. An atom's number is its place in the cell, and a bonded neighbour is any atom within about 1.3 times the sum of the covalent radii, which at a saddle can be a mere contact. Energies count from the surface before the step, with any arriving gas far away. An imaginary wavenumber is from DFT's curvature along a direction that the optimiser's model gave, so its size is roughly a lower limit. Stiff vibrations are the harmonic ones above 1300 cm⁻¹, of the atoms around the reacting bonds alone. An atom's moment is that within its Voronoi cell. A slab's gap and edges are those of the whole thin slab at its k-points, surface states and underside included, so they aren't the material's own. Where a molecule has no bound empty level, its LUMO is a state of its box. The dipole is the whole cell's, and is positive where its positive end is on top. Bader's charges are from VASP's smooth valence density, in basins that critic2 found, and in tests lay up to 0.23 e from those of our DFT code (about 6% of Si's, and 10% of H's). ", "in_order": [{"state": "the surface before the step", "is": "a minimum", "lengths_Å": {"C120–H122": 1.09}, "bonded_neighbours_Å": {"C120": "H124 1.09, H123 1.09, H122 1.09, C121 1.53", "H122": "C120 1.09"}, "bader_charges_e": {"C120": 0.12, "H122": -0.07}, "gap_eV": {"r²SCAN+rVV10": 4.67, "HSE06-D3(BJ)": 5.45}, "band_edges_from_the_vacuum_eV": {"r²SCAN+rVV10": {"highest_filled": -6.14, "lowest_empty": -1.47}, "HSE06-D3(BJ)": {"highest_filled": -6.72, "lowest_empty": -1.28}}, "dipole_e_Å": 0.04}, {"state": "the arriving gas", "is": "an atom of H", "bonded_neighbours_Å": {"H127": "none"}, "bader_charges_e": {"H127": 0.0}, "moments_muB": {"molecule": 1.0, "H127": 1.0}}, {"state": "the path's start", "is": "a minimum", "energy_eV": -0.03, "lengths_Å": {"H127–H122": 1.73, "C120–H122": 1.11}, "bonded_neighbours_Å": {"C120": "H124 1.09, H123 1.09, H122 1.11, C121 1.53", "H122": "C120 1.11", "H127": "none"}, "bader_charges_e": {"C120": -0.01, "H122": 0.03, "H127": -0.01}, "moments_muB": {"cell": 1.0, "H127": 0.91}, "gap_eV": {"r²SCAN+rVV10": 3.3, "HSE06-D3(BJ)": 4.66}, "dipole_e_Å": 0.03}, {"state": "the saddle", "is": "a saddle", "energy_eV": 0.07, "lengths_Å": {"H127–H122": 0.98, "C120–H122": 1.3}, "angles_deg": {"C120–H122–H127": 178}, "imaginary_wavenumber_per_cm": 1029, "stiff_vibrations_per_cm": [1433, 1453, 1474, 3018, 3063, 3066, 3144], "bonded_neighbours_Å": {"C120": "H124 1.09, H123 1.09, H122 1.30, C121 1.50", "H122": "H127 0.98, C120 1.30", "H127": "H122 0.98"}, "bader_charges_e": {"C120": -0.07, "H122": 0.07, "H127": -0.11}, "moments_muB": {"cell": 1.0, "H127": 0.53, "C120": 0.3}, "gap_eV": {"r²SCAN+rVV10": 2.27, "HSE06-D3(BJ)": 2.99}, "dipole_e_Å": -0.11}, {"state": "the path's end", "is": "a minimum", "energy_eV": -0.42, "lengths_Å": {"H127–H122": 0.74, "C120–H122": 3.02}, "stiff_vibrations_per_cm": [1429, 1460, 3007, 3073, 3137, 3240, 4349], "bonded_neighbours_Å": {"C120": "H124 1.08, H123 1.08, C121 1.47", "H122": "H127 0.74", "H127": "H122 0.74"}, "bader_charges_e": {"C120": -0.01, "H122": 0.03, "H127": -0.03}, "moments_muB": {"cell": 1.0, "C120": 0.65}, "gap_eV": {"r²SCAN+rVV10": 2.52, "HSE06-D3(BJ)": 3.17}, "dipole_e_Å": -0.01}, {"state": "the surface after the step", "is": "a minimum", "stiff_vibrations_per_cm": [1430, 1460, 3008, 3071, 3138, 3241], "bonded_neighbours_Å": {"C120": "H124 1.08, H123 1.08, C121 1.47"}, "bader_charges_e": {"C120": -0.05}, "moments_muB": {"cell": 1.0, "C120": 0.66}, "gap_eV": {"r²SCAN+rVV10": 2.55, "HSE06-D3(BJ)": 3.2}, "band_edges_from_the_vacuum_eV": {"r²SCAN+rVV10": {"highest_filled": -4.23, "lowest_empty": -1.68}, "HSE06-D3(BJ)": {"highest_filled": -4.68, "lowest_empty": -1.48}}, "dipole_e_Å": 0.02}, {"state": "the leaving gas", "is": "a molecule of H₂", "lengths_Å": {"H127–H122": 0.74}, "stiff_vibrations_per_cm": [4389], "bonded_neighbours_Å": {"H122": "H127 0.74", "H127": "H122 0.74"}, "bader_charges_e": {"H122": 0.0, "H127": 0.0}, "homo_lumo_gap_eV": {"r²SCAN+rVV10": 10.86, "HSE06-D3(BJ)": 11.46}}]}, "structures": {"about": "Positions in Å of the reacting groups and the atoms that hold them, with the vacuum along +z. The slab is periodic in its plane, so two bonded atoms may be printed a cell apart. The minima and saddles are r²SCAN+rVV10's.", "the path's start": "C120 3.89 14.02 15.69; C121 2.88 13.01 16.22; H122 3.92 14.92 16.33; H123 4.91 13.61 15.66; H124 3.65 14.37 14.68; H127 3.74 16.21 17.47", "the saddle": "C120 3.78 13.99 15.73; C121 2.79 12.98 16.23; H122 3.73 15.02 16.52; H123 4.83 13.70 15.81; H124 3.56 14.45 14.77; H127 3.67 15.78 17.13", "the path's end": "C120 3.92 13.99 15.49; C121 2.98 13.08 16.14; H122 2.63 15.46 17.77; H123 4.99 13.86 15.60; H124 3.58 14.75 14.80; H127 2.26 15.78 18.34"}, "run_times": ["search for the lowest product with the learned potential PET-MAD and D3(BJ), 2 runs (127 to 134 atoms): 553 to 920 s each on 16 vCPUs (AMD EPYC).", "first guesses at the step's saddles with the learned potential PET-MAD and D3(BJ) (134 atoms): 637 s on 16 vCPUs (AMD EPYC).", "relaxations with a learned potential, and not DFT (126 atoms): 57 s on one shared H100.", "checks of the proposed structures with the learned potential PET-MAD and D3(BJ) (134 atoms): 56 s on 8 vCPUs (AMD EPYC).", "r²SCAN+rVV10 relaxation in VASP, with the learned potential PET-MAD choosing the steps, 11 runs (112 to 126 atoms): 327 to 2,956 s each on 32 vCPUs (AMD EPYC, Intel Xeon).", "r²SCAN+rVV10 single point in VASP, after a rough start in RPBE, 14 runs (112 to 127 atoms): 256 to 841 s each on 32 vCPUs (AMD EPYC, Intel Xeon).", "r²SCAN+rVV10 relaxation of a molecule in VASP, with the learned potential PET-MAD choosing the steps, 4 runs (1 to 22 atoms): 51 to 7,018 s each on 8 vCPUs (AMD EPYC, Intel Xeon).", "r²SCAN+rVV10 single point of a molecule in VASP, after a rough start in RPBE, 3 runs (1 to 22 atoms): 68 to 327 s each on 8 vCPUs (AMD EPYC, Intel Xeon).", "r²SCAN+rVV10 search for saddles and their ends in VASP, with the learned potential PET-MAD choosing the steps (127 atoms): 12,137 s on 32 vCPUs (AMD EPYC).", "rev-vdW-DF2 single point of a molecule in VASP, after a rough start in RPBE, 2 runs (1 to 2 atoms): 33 to 63 s each on 8 vCPUs (AMD EPYC, Intel Xeon).", "RPBE single point of a molecule in VASP, after a rough start in RPBE, 2 runs (1 to 2 atoms): 16 to 33 s each on 8 vCPUs (AMD EPYC, Intel Xeon).", "HSE06-D3(BJ) single point of a molecule in VASP, after a rough start in RPBE, 2 runs (1 to 2 atoms): 23 to 40 s each on 8 vCPUs (Intel Xeon).", "rev-vdW-DF2 single point in VASP, after a rough start in RPBE, 5 runs (125 to 127 atoms): 353 to 863 s each on 16 vCPUs (AMD EPYC, Intel Xeon).", "RPBE single point in VASP, after a rough start in RPBE, 5 runs (125 to 127 atoms): 216 to 537 s each on 16 vCPUs (AMD EPYC, Intel Xeon).", "HSE06-D3(BJ) single point in VASP, after a rough start in RPBE, 5 runs (125 to 127 atoms): 555 to 1,555 s each on 32 vCPUs (AMD EPYC).", "r²SCAN+rVV10 force constants by finite differences in VASP, 5 runs (125 to 127 atoms): 3,949 to 9,385 s each on 32 vCPUs (AMD EPYC, Intel Xeon).", "r²SCAN+rVV10 force constants by finite differences in VASP, 2 runs (1 to 2 atoms): 245 to 332 s each on 8 vCPUs (AMD EPYC)."]}